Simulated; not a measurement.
{"formula": "Sc3Pt2Zn", "space_group": "P-3m1", "property": "electric field gradients and quadrupole couplings", "method": {"name": "r²SCAN", "program": "dft", "known_error": "In our tests on 74 crystals, 83 quadrupole couplings of various elements lay typically 10% from the measured ones, and within 25% four times in five, though small ones can be far off."}, "notes": ["Spin–orbit coupling is left out, which can move the gradients at and beside Pt. In our tests it moved some heavy elements' by next to nothing, and Bi's in Bi₂Se₃ by over half."], "caution": "Some of these results are doubtful; see the notes after them.", "structure": {"cell": {"a": 4.654, "c": 11.439}, "sites": [["Sc", "2c", 0, 0, 0.2466], ["Sc", "2d", "1/3", "2/3", 0.0795], ["Sc", "2d", "1/3", "2/3", 0.5823], ["Pt", "1a", 0, 0, 0], ["Pt", "1b", 0, 0, 0.5], ["Pt", "2d", "1/3", "2/3", 0.8239], ["Zn", "2d", "1/3", "2/3", 0.3319]], "relaxed_in": "r²SCAN", "starting_structure": "a calculated one from the Alexandria database"}, "values": {"sites": null}, "ground_state": {"method": "r²SCAN", "program": "dft", "energy_above_hull_meV_per_atom": 8, "magnetic_order": "none"}, "notes_on_the_results": {"notes": ["The gradients are for atoms at rest. Vzz is the tensor's principal value of largest size, in 10²¹ V/m², and η its asymmetry. A site's number counts its element's sites in the structure's order. None is given as a value, since a gradient at Pt didn't settle.", "The gradient at Pt1 didn't settle, since its Vzz of about +0.68 changes by 0.32 on a coarser mesh of k-points.", "At Pt2, Vzz = −0.101 along c (towards a neighbouring Sc) and η = 0. A coarser mesh of k-points changes it by 15%.", "At Pt3, Vzz = +2.69 along c (towards a neighbouring Sc) and η = 0. A coarser mesh of k-points changes it by 11%.", "By Löwdin's projections, Pt2's d orbitals hold 9.01 electrons, and dxy + dx²−y² − (dxz + dyz)/2 − dz² is −0.01, with z along the axis of Vzz; Pt3's d orbitals hold 9.04 electrons, and dxy + dx²−y² − (dxz + dyz)/2 − dz² is +0.01, with z along the axis of Vzz. These counts move charge from anions to cations, so they compare only between sites with like neighbours, and to about 0.03 electron. A positive imbalance makes Vzz more positive, but uneven p orbitals, which aren't counted, often outweigh it.", "Vzz at other sites: Sc1 −0.70, Sc2 +1.18, Sc3 −0.36, Zn −0.48.", "At another element's site that isn't called unsure, a coarser mesh of k-points may change the gradient by up to a quarter, or by 0.04 × 10²¹ V/m² where it is small.", "The remaining notes are on the crystal's structure and ground state.", "The crystal lies 8 meV per atom above another structure of this formula, one built by analogy with a form of Sc₃PdPt₂, in space group P-3m1 too but with its atoms arranged differently."]}, "run_times": {"this_property": ["r²SCAN single point with electric field gradients (12 atoms, 1,125 k-points, 800 eV cutoff): 40 s on 16 vCPUs (AMD EPYC).", "r²SCAN single point with electric field gradients (12 atoms, 540 k-points, 800 eV cutoff): 88 s on 4 vCPUs (Intel Xeon).", "r²SCAN single point (12 atoms, 540 k-points): 29 s on 4 vCPUs (AMD EPYC).", "Together these used 18 vCPU-minutes."]}}